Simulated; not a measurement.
{"material": "amorphous Si₆₀H₁₉N₁₁C₁₀ at 2.290 g/cm³", "nominal_atomic_percent": {"C": 10.0, "H": 19.0, "N": 11.0, "Si": 60.0}, "how_its_cells_were_made": "Learned potentials (NEPs) cooled 6 melts of about 113 atoms (starting temperature 3300 to 3600 K) at 7.2 to 7.9 K/ps, at the stated density. Of several coolings of each, the amorphous one of lowest energy was annealed by the learned potential PET-MAD. The amorphous ones were 6 from NEP89. VASP, in r²SCAN+rVV10 without spin, then relaxed each glass's atoms at 0 K. Springs hindered gas molecules from forming while it was hot. The density is an input. So fast a quench leaves far more dangling bonds than a real film has, and the composition may really crystallise or unmix.", "caution": "Some of these results are doubtful; see the notes after them.", "cells": 6, "density": {"method": "It's an input.", "g_per_cm3": 2.29}, "pressure": {"method": "The static pressure at that density, in r²SCAN+rVV10 by our DFT code.", "known_error": "It was within 1.5 GPa of VASP's in 19 films. It depends on the quench, and isn't a prediction of a deposited film's stress.", "gpa": 0.3}, "thermal_conductivity": {"method": "Calculated by the harmonic theory of Allen and Feldman, in r²SCAN+rVV10 without spin, by our plane-wave PAW DFT code. That relaxed each cell's atoms again at its volume, to 0.003 eV/Å, and found its force constants by perturbation theory, at 500 eV and the k-point (¼, ¼, ¼). They were interpolated to 4×4×4 wavevectors. The long-ranged forces of the Born charges are left out in every cell, where the filled and empty levels at that k-point, which may be a defect's, lie within 0.5 eV, and the levels there are smeared by 0.05 eV. A mode's diffusivity sums its couplings to the others by the heat flux, and we gave that sum's delta function a Gaussian's standard deviation of 1.2 to 1.3 meV, which is four spacings of the lower half of the modes. The modes have Bose–Einstein statistics, and the structure is frozen at every temperature. Anharmonicity, the long free paths of sound waves, any electrons' heat and a film's interfaces are left out.", "known_error": "It failed its check, and can read far too low. For 17 films of silicon nitride, silicon and carbon at room temperature, it gave a median 0.7 of the measured value, and 0.4 to 1.0 for eight in ten. It told them apart no better than one constant does. Hydrogenated silicon came out at a third of the measured value, and a bulk diamond-like carbon at under a tenth. Three carbon films read 0.8 to 1.5 at room temperature, and 0.4 to 0.9 at 100 K.", "numerical_tests": "In tests on ten networks' cells, more k-points moved the value at 300 K by 1% or less, and the Born charges' forces by up to 3%. Twice the atoms raised silicon's by 11%. VASP's force constants, with our own sum, agreed within about 1% in one cell.", "cautions": ["Some of these results are doubtful; see the notes after them."], "at_300_k_w_per_m_k": 0.673, "its_standard_error_over_the_cells": 0.01, "by_cell_at_300_k_w_per_m_k": {"1": 0.671, "2": 0.64, "3": 0.645, "4": 0.726, "5": 0.682, "6": 0.676}, "thermal_diffusivity_at_300_k_mm2_per_s": 0.372, "by_temperature_w_per_m_k": {"100 K": 0.376, "150 K": 0.51, "200 K": 0.591, "250 K": 0.641, "300 K": 0.673, "400 K": 0.711, "500 K": 0.73, "600 K": 0.742}, "notes_on_the_results": {"cautions": ["In cells 3, 4, 5 and 6, halving or doubling the Gaussian changes the value at 100 K by 12 to 13%.", "Cell 6: It had an imaginary mode of 32.0 cm⁻¹ at Γ, and was pushed along that and relaxed again."]}}, "minimum_thermal_conductivity": {"method": "Cahill and Pohl's formula, for comparison, with the speeds of sound from Voigt's averages of VASP's r²SCAN+rVV10 elastic constants. For those a learned potential proposed how the ions follow a strain.", "known_error": "For 17 films, the value at 300 K was a median 0.75 of the measured one, and 0.55 to 1.5 for eight in ten. It told them apart no better than one constant does.", "longitudinal_and_transverse_speeds_km_per_s": [7.58, 4.37], "at_300_k_w_per_m_k": 1.2, "at_high_temperature_w_per_m_k": 1.5}, "thermodynamics": {"method": "Our harmonic sums over the same r²SCAN+rVV10 modes of our DFT code, at constant volume.", "known_error": "They weren't checked against measurements. They leave out anharmonicity, expansion, the glass transition and the configurational entropy.", "heat_capacity_j_per_g_k": {"100 K": 0.279, "150 K": 0.452, "200 K": 0.593, "250 K": 0.704, "300 K": 0.79, "400 K": 0.91, "500 K": 0.987, "600 K": 1.04}, "vibrational_entropy_at_300_k_j_per_k_and_mole_of_atoms": 14.5, "zero_point_energy_mev_per_atom": 115.0}, "vibrations": {"method": "Our sums over the same harmonic r²SCAN+rVV10 modes and Allen–Feldman diffusivities of our DFT code, with the cells pooled. A participation ratio is 1 where all atoms share a mode's energy equally.", "known_error": "They weren't checked against measurements. In four cells of various glasses, VASP's wavenumbers agreed within about 5 cm⁻¹ (root mean square). So small a cell describes the lowest band poorly, and overstates a localised mode's participation ratio.", "columns": ["per cent of the modes", "their mean diffusivity in mm²/s", "per cent of the conductivity at 300 K", "their mean participation ratio at Γ"], "by_wavenumber_per_cm": {"0 to 200": [19.5, 0.668, 54.0, 0.38], "200 to 400": [25.4, 0.389, 36.0, 0.39], "400 to 600": [23.2, 0.133, 8.9, 0.24], "600 to 800": [10.9, 0.036, 0.7, 0.09], "800 to 1000": [8.4, 0.03, 0.3, 0.07], "1000 to 1200": [2.9, 0.005, 0.0, 0.03], "1200 to 1400": [1.8, 0.002, 0.0, 0.03], "1400 to 1600": [1.5, 0.003, 0.0, 0.04], "1800 to 2000": [0.1, 0.0, 0.0, 0.01], "2000 to 2200": [1.3, 0.001, 0.0, 0.01], "2200 to 2400": [0.7, 0.002, 0.0, 0.01], "2800 to 3000": [1.5, 0.0, 0.0, 0.01], "3000 to 3200": [2.4, 0.001, 0.0, 0.02], "3200 to 3400": [0.1, 0.0, 0.0, 0.01], "3400 to 3600": [0.1, 0.0, 0.0, 0.01]}}, "notes_on_the_results": {"caution": ["Some or all of this glass's cells have partly unmixed, into domains about as wide as a cell. So the values can depend on the cell's size, and needn't be a uniform glass's."]}, "run_times": ["r²SCAN+rVV10 relaxation, perturbation theory and Allen–Feldman sums in our DFT code, 6 runs (112 to 115 atoms): 549 to 1,278 s each on 16 vCPUs (AMD EPYC)."]}